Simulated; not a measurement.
{"title": "Next cycle's ligand exchange, on β-Si₃N₄(0001) with 6.0 NH₂ and 6.0 NH per nm²: first SiCl₄ binds at N–H and loses Cl as HCl; then NH₃ replaces the grafted group's Cl with NH₂, releasing HCl (three times); and in this step Si₂Cl₆ binds at the grafted group's N–H and loses Cl as HCl", "sort": "next cycle's ligand exchange", "process": "Steps of this sort occur in a precursor's half-cycle of atomic layer deposition. These molecules and this surface are one of many combinations that were calculated for comparison, and need not be a working process.", "equation": "Si–N–H* + Si₂Cl₆ → Si–N–Si(SiCl₃)Cl₂* + HCl", "notation": "A star marks what is bound to the surface. The atoms before a grafted atom count the surface's hydrogens that its ligands have taken, and it may be bonded to more. SiCl₃ is trichlorosilyl.", "surface": "β-Si₃N₄(0001) with 6.0 NH₂ and 6.0 NH per nm², carrying the product of N–H* + SiCl₄ → N–SiCl₃* + HCl, and then of N–SiCl₃* + NH₃ → N–SiCl₂(NH₂)* + HCl, and then of N–SiCl₂(NH₂)* + NH₃ → N–SiCl(NH₂)₂* + HCl, and then of N–SiCl(NH₂)₂* + NH₃ → N–Si(NH₂)₃* + HCl. Its Si atom is bonded to one NH of the face's own", "molecules": ["SiCl₄, silicon tetrachloride", "NH₃, ammonia", "Si₂Cl₆, hexachlorodisilane (HCDS)", "HCl, hydrogen chloride"], "series": [{"series": "on β-Si₃N₄(0001) with 6.0 NH₂ and 6.0 NH per nm²: first SiCl₄ binds at N–H and loses Cl as HCl; then NH₃ replaces the grafted group's Cl with NH₂, releasing HCl (three times); and in this step a precursor of Si binds at the grafted group's N–H and loses Cl as HCl", "what_changes": "the rest of the precursor", "here": "Si₂Cl₆"}, {"series": "on β-Si₃N₄(0001) with 6.0 NH₂ and 6.0 NH per nm², at a grafted M–NH₂: Si₂Cl₆ binds at N–H and loses Cl as HCl", "what_changes": "the hydroxide or amide that is grafted beneath", "here": "Si(NH₂)₃"}], "method": {"slab": "The slab was cut from the bulk crystal, with five atomic planes. Its lowest layers are held at the bulk's places, and their cut bonds are capped with H. Its top was annealed with the learned potential PET-MAD-S 1.6, and r²SCAN+rVV10 then chose among several forms. The cell has r²SCAN+rVV10's own lattice constants. The crystal's own narrow channels run straight through the slab, to its held back. For this record DFT relaxed all but the 60 held atoms of the slab's 168 (Si₄₆N₇₂H₅₀), in a periodic cell of 13.16 by 13.16 Å at 120° (1.50 nm²) that is 27.5 Å high. Any DFT that went into making the slab beforehand, as for its lattice constants, was done in our DFT code, another plane-wave PAW code.", "dft": "Plane-wave PAW DFT in VASP 6.6.1, with a cutoff of 500 eV, the Γ point alone, Gaussian smearing of 0.01 eV and a dipole correction. Each gas is one molecule in a box, at the same cutoff. The PAW datasets are VASP's Cl_h, H_GW, N_GW_new and Si, whose projectors are applied in real space on slabs. Structures were converged on r²SCAN+rVV10's own forces, to 0.03 eV/Å unless a doubt says otherwise, by our optimiser, in which a learned potential only chooses the next point. Each energy is then a single point from a fresh start, with its total moment held at a whole number. Where a closed shell on a slab had orbitals that polarise easily, or a narrow gap, a start with opposed moments was tried too, and a triplet if that won, if the gap was narrow or, in r²SCAN+rVV10, if one atom had filled and empty levels close together. A molecule with a small gap was tried at other total moments. Other methods began from r²SCAN+rVV10's moments, and on a slab kept an open shell's total. The lowest state is given, and that search can miss a lower one. The values in HSE06-D3(BJ), rev-vdW-DF2 and RPBE are such single points on r²SCAN+rVV10's structures, and not those methods' own minima or saddles. RPBE has no dispersion term, so can put a state that dispersion binds, as it does a large adsorbed molecule, far too high. Short launches in RPBE start each run, seed its spins, and print the charges of r²SCAN+rVV10's orbitals, which they then hold still. Their energies and forces, of which VASP can warn, aren't used.", "search": "Paths were searched with the potential PET-MAD (PET-MAD-S 1.6, learned from r²SCAN without spin), with D3(BJ) added. From 24 choices of reacting atoms it relaxed 224 poses with the bonds half made, tried to climb from 33 of them to saddles, and drove the bonds from 20 other starts, and found 20 paths, repeats included. The choices were of these sorts: at an NH₂ bonded to one Si, with that group's own hydrogen; at an NH₂ bonded to one Si, with the proton brought to an NH₂ bonded to one Si; at an NH₂ bonded to one Si, with the proton brought to an NH bonded to two Si. A second learned potential made 188 further searches for saddles and relaxed 200 poses of the adsorbed gas. The path that is given began as the second potential's proposal. 4 of the lowest paths were then tried in DFT. The record gives one that runs downhill from the gas if there is one, and otherwise the lowest, preferring those without side reactions. Each saddle has a negative curvature in DFT, and was followed down on both sides. A lower path, or another reaction altogether, may exist. Any barrier between the gas and the path's start wasn't searched for in DFT.", "clusters": "A value “on a cluster” is the slab's in HSE06-D3(BJ), plus the named method's less HSE06-D3(BJ)'s on H5Cl6NSi3, which is cut from each structure around the reacting atoms, with H on its 3 cut bonds. A gas is its own cluster. Those runs are PySCF's, all-electron and scalar-relativistic (X2C), with density fitting and no counterpoise correction. The functionals are in x2c-TZVPPall with added diffuse functions, and the VV10 and rVV10 terms are evaluated on densities that were converged without them. CCSD(T) is on restricted Hartree–Fock orbitals in x2c-TZVPPall, with a frozen core, and without the empty natural orbitals that MP2 and HSE06 hardly fill. MP2 adds those orbitals and the step to x2c-QZVPPall with diffuse functions, without extrapolating. Whatever the cluster leaves out, such as most of a molecule's binding by dispersion, stays the hybrid's. As a test of the cut, the change from r²SCAN+rVV10 to HSE06-D3(BJ) in the barrier differs by 0.00 eV between cluster and slab, or 0% of that value. In six other cases, ωB97M-V's values on a cluster lay a mean 0.07 eV (6%) from its values on the whole slab in our DFT code, mostly binding more, and 0.19 eV (25%) for one adsorption.", "zero_point_terms": "They are harmonic, from the vibrations of 12 atoms at and around the reacting bonds, with all the others held. Each is for r²SCAN+rVV10's own states, and needn't suit a method whose value is between others. DFT's are from central differences of 0.03 Å, which soften the turning of an X–H, so that a free H₂'s or HF's reads up to about 200i cm⁻¹. "}, "known_errors": ["This sort of step missed our check against measurements. Against 4 measured apparent activation energies, of silanes with silica's OH and of water with Al–CH₃, with zero-point terms added, r²SCAN+rVV10 was off by 0.27 eV on average (31% of their mean size), and too low in 2. On the same structures the error was 0.26 eV (30%) in HSE06-D3(BJ), 0.28 eV (33%) in rev-vdW-DF2, 0.48 eV (56%) in RPBE. Of 5 differences over 0.3 eV between those cases, r²SCAN+rVV10 had the right sign in 3, and was off by 0.45 eV (55%) on average. One reference was measured in supercritical CO₂, and one is our slope through two measured rates. No barrier of a metal precursor, or on a nitride, was checked. As a rough test of energies, one molecule's ligand exchanges in r²SCAN+rVV10 released this share of a whole cycle's measured heat, which includes the film's condensation: 72% for Al₂O₃. These checks, and any counts of repeated searches, are from calculations in our DFT code, another code. On our DFT code's structures for 81 cases, VASP's barriers and energies differed from that code's by a mean 0.016 eV in r²SCAN+rVV10 (1.4% of their mean size), by 0.009 eV or less in HSE06-D3(BJ) and RPBE (under 1%), and by 0.031 eV in rev-vdW-DF2 (3%). In the 38 quickest of 64 cases that were repeated whole, r²SCAN+rVV10's values differed by a median 0.013 eV (1%). But three of those searches ended with another path or site, and had values up to fourfold, or 1.5 eV, apart.", "In 97 random steps of this kind, searched with one potential, a second search with twice the tries found a path more than 0.1 eV lower, or one with no barrier, in 16, where barriers averaged 0.9 eV. Three slower ones hadn't ended, and neither search can find a mechanism that wasn't among its routes.", "In our DFT code, a finer k-mesh moved barriers and reaction energies by under 0.01 eV on average (under 1%), and by 0.17 eV at most.", "Energies are electronic ones, extrapolated to no smearing, with no zero-point, thermal or entropy terms and no spin–orbit coupling. They hold for this slab and coverage, and the slab's size wasn't varied for this case."], "reacting_bonds": {"site_and_mechanism": "at an NH₂ bonded to one Si, with that group's own hydrogen", "bonds_to_form": ["Si169–N163"], "bonds_to_break": ["N163–H164", "Si169–Cl174"], "pairs_that_the_search_drew_together": ["H164–Cl174"]}, "outcome": "One saddle was found on the path. The path's largest rise is from the path's start to the products apart.", "values": [{"quantity": "barrier", "definition": "The energy of the saddle less that of the path's start.", "eV": {"r²SCAN+rVV10": 0.35, "CCSD(T) on a cluster": 0.39, "HSE06-D3(BJ)": 0.39, "rev-vdW-DF2": 0.36, "RPBE": 0.15, "ωB97M-V on a cluster": 0.47}, "agreement": "The slab's 3 methods with dispersion span 0.04 eV, or 11% of r²SCAN+rVV10's value.", "zero_point_term_to_add_eV": {"r²SCAN+rVV10": -0.17}}, {"quantity": "saddle's energy from the gas", "definition": "The energy of the saddle less that of the reactants apart. It's negative where the saddle lies below the gas's level.", "eV": {"r²SCAN+rVV10": -0.67, "CCSD(T) on a cluster": -0.66, "HSE06-D3(BJ)": -0.77, "rev-vdW-DF2": -0.62, "RPBE": 0.54, "ωB97M-V on a cluster": -0.66}, "agreement": "The slab's 3 methods with dispersion agree on the sign, and span 0.15 eV, or 22% of r²SCAN+rVV10's value. RPBE, without dispersion, has the opposite sign to r²SCAN+rVV10.", "zero_point_term_to_add_eV": {"r²SCAN+rVV10": -0.12}}, {"quantity": "reverse barrier", "definition": "The energy of the saddle less that of the path's end.", "eV": {"r²SCAN+rVV10": 0.09, "CCSD(T) on a cluster": 0.18, "HSE06-D3(BJ)": 0.12, "rev-vdW-DF2": 0.09, "RPBE": -0.03, "ωB97M-V on a cluster": 0.16}, "agreement": "The slab's 3 methods with dispersion span 0.03 eV.", "zero_point_term_to_add_eV": {"r²SCAN+rVV10": -0.04}}, {"quantity": "largest rise", "definition": "Each method's own largest rise from one state to a later one, between the reactants and the products, among the states that it calculated. In r²SCAN+rVV10 it's from the path's start to the products apart.", "eV": {"r²SCAN+rVV10": 0.69, "CCSD(T) on a cluster": 0.53, "HSE06-D3(BJ)": 0.68, "rev-vdW-DF2": 0.68, "RPBE": 0.58, "ωB97M-V on a cluster": 0.64}, "agreement": "The slab's 3 methods with dispersion span 0.01 eV, or 1% of r²SCAN+rVV10's value.", "zero_point_term_to_add_eV": {"r²SCAN+rVV10": -0.18}}, {"quantity": "adsorption energy", "definition": "The energy of the path's start less that of the reactants apart. It's negative where the gas binds. In that state N163–Si169 formed already, though none of the step's bonds has parted. Only places near the reacting sites were searched.", "eV": {"r²SCAN+rVV10": -1.03, "CCSD(T) on a cluster": -1.05, "HSE06-D3(BJ)": -1.15, "rev-vdW-DF2": -0.99, "RPBE": 0.4, "ωB97M-V on a cluster": -1.13}, "agreement": "The slab's 3 methods with dispersion agree on the sign, and span 0.16 eV, or 16% of r²SCAN+rVV10's value. RPBE, without dispersion, has the opposite sign to r²SCAN+rVV10.", "zero_point_term_to_add_eV": {"r²SCAN+rVV10": 0.05}}, {"quantity": "reaction energy", "definition": "The energy of the products apart less that of the reactants apart. It's negative where the step releases energy. The surface after was relaxed from this path's end, and may not be in its lowest form.", "eV": {"r²SCAN+rVV10": -0.34, "CCSD(T) on a cluster": -0.52, "HSE06-D3(BJ)": -0.47, "rev-vdW-DF2": -0.3, "RPBE": 0.51, "ωB97M-V on a cluster": -0.49}, "agreement": "The slab's 3 methods with dispersion agree on the sign, and span 0.17 eV, or 50% of r²SCAN+rVV10's value. RPBE, without dispersion, has the opposite sign to r²SCAN+rVV10.", "zero_point_term_to_add_eV": {"r²SCAN+rVV10": -0.13}}, {"quantity": "reaction energy to the lowest product found", "definition": "The same equation's energy, to the lowest product of a separate search over sites and conformers, which a learned potential proposed and DFT relaxed. No path to that product was calculated. This case's series take this value. Its route or site, before it relaxed: at an NH₂ bonded to one Si, with the proton brought to an NH bonded to two Si. In it N134 is bonded to H139, Si159 and Si86; N163 is bonded to H165, Si169 and Si159; Si169 is bonded to N163, Cl176, Cl175 and Si171.", "eV": {"r²SCAN+rVV10": -0.42, "HSE06-D3(BJ)": -0.55, "rev-vdW-DF2": -0.4, "RPBE": 0.31}, "agreement": "The slab's 3 methods with dispersion agree on the sign, and span 0.15 eV, or 36% of r²SCAN+rVV10's value. RPBE, without dispersion, has the opposite sign to r²SCAN+rVV10."}, {"quantity": "reaction energy before anything leaves", "definition": "The energy of the path's end less that of the reactants apart.", "eV": {"r²SCAN+rVV10": -0.76, "CCSD(T) on a cluster": -0.84, "HSE06-D3(BJ)": -0.88, "rev-vdW-DF2": -0.71, "RPBE": 0.58, "ωB97M-V on a cluster": -0.82}, "agreement": "The slab's 3 methods with dispersion agree on the sign, and span 0.17 eV, or 22% of r²SCAN+rVV10's value. RPBE, without dispersion, has the opposite sign to r²SCAN+rVV10.", "zero_point_term_to_add_eV": {"r²SCAN+rVV10": -0.07}}, {"quantity": "desorption energy of what leaves", "definition": "The energy of the products apart less that of the path's end. It includes the surface's relaxation afterwards, and no barrier to it was searched for.", "eV": {"r²SCAN+rVV10": 0.43, "CCSD(T) on a cluster": 0.32, "HSE06-D3(BJ)": 0.41, "rev-vdW-DF2": 0.41, "RPBE": -0.07, "ωB97M-V on a cluster": 0.33}, "agreement": "The slab's 3 methods with dispersion agree on the sign, and span 0.02 eV, or 5% of r²SCAN+rVV10's value. RPBE, without dispersion, has the opposite sign to r²SCAN+rVV10.", "zero_point_term_to_add_eV": {"r²SCAN+rVV10": -0.05}}], "rate_constants": {"about": "log₁₀ of rates in s⁻¹ over one saddle at one site, by harmonic transition-state theory. Each takes its method's energies, and r²SCAN+rVV10's quantum vibrations of the atoms that the zero-point terms cover, with those under 50 cm⁻¹ raised to that. The spread is that of the methods with dispersion. It isn't the whole error, since tunnelling, other paths, anharmonic motion and the other atoms' entropy are left out. None is given where a barrier is too low for the theory, or from a molecule that the method binds by under 3kT. They haven't been checked against measurements, and aren't rates of growth or etching.", "tables": [{"of": "From the path's start over the saddle. The molecule can desorb instead, so this doesn't rank gases by how readily they react. The products lie above this saddle, so the whole step can be far slower.", "rates": [{"celsius": 100, "log10_per_second": {"r²SCAN+rVV10": 10.9, "CCSD(T) on a cluster": 10.5, "HSE06-D3(BJ)": 10.5, "rev-vdW-DF2": 10.8, "RPBE": null, "ωB97M-V on a cluster": 9.3}, "spread_in_decades": 1.6}, {"celsius": 200, "log10_per_second": {"r²SCAN+rVV10": 11.5, "CCSD(T) on a cluster": 11.2, "HSE06-D3(BJ)": 11.2, "rev-vdW-DF2": 11.4, "RPBE": null, "ωB97M-V on a cluster": 10.3}, "spread_in_decades": 1.2}, {"celsius": 300, "log10_per_second": {"r²SCAN+rVV10": 11.9, "CCSD(T) on a cluster": 11.7, "HSE06-D3(BJ)": 11.7, "rev-vdW-DF2": 11.8, "RPBE": null, "ωB97M-V on a cluster": 10.9}, "spread_in_decades": 1.0}, {"celsius": 400, "log10_per_second": {"r²SCAN+rVV10": 12.2, "CCSD(T) on a cluster": 12.0, "HSE06-D3(BJ)": 12.0, "rev-vdW-DF2": 12.2, "RPBE": null, "ωB97M-V on a cluster": 11.3}, "spread_in_decades": 0.9}]}, {"of": "Backwards from the path's end over the saddle. The molecule can desorb instead, so this doesn't rank gases by how readily they react.", "rates": [{"celsius": 100, "log10_per_second": {"r²SCAN+rVV10": 11.9, "CCSD(T) on a cluster": 10.6, "HSE06-D3(BJ)": 11.5, "rev-vdW-DF2": 11.9, "RPBE": null, "ωB97M-V on a cluster": 10.9}, "spread_in_decades": 1.3}, {"celsius": 200, "log10_per_second": {"r²SCAN+rVV10": 12.0, "CCSD(T) on a cluster": 11.0, "HSE06-D3(BJ)": 11.7, "rev-vdW-DF2": 12.1, "RPBE": null, "ωB97M-V on a cluster": 11.2}, "spread_in_decades": 1.1}, {"celsius": 300, "log10_per_second": {"r²SCAN+rVV10": 12.1, "CCSD(T) on a cluster": 11.3, "HSE06-D3(BJ)": 11.9, "rev-vdW-DF2": 12.1, "RPBE": null, "ωB97M-V on a cluster": 11.4}, "spread_in_decades": 0.8}, {"celsius": 400, "log10_per_second": {"r²SCAN+rVV10": 12.2, "CCSD(T) on a cluster": 11.5, "HSE06-D3(BJ)": 12.0, "rev-vdW-DF2": 12.2, "RPBE": null, "ωB97M-V on a cluster": 11.6}, "spread_in_decades": 0.7}]}]}, "notes": ["HSE06-D3(BJ)'s exact exchange is on VASP's coarser grid (PRECFOCK = Fast). "], "states": {"about": "All of these are r²SCAN+rVV10's, unless a key names another method. An atom's number is its place in the cell, and a bonded neighbour is any atom within about 1.3 times the sum of the covalent radii, which at a saddle can be a mere contact. Energies count from the surface before the step, with any arriving gas far away. An imaginary wavenumber is from DFT's curvature along a direction that the optimiser's model gave, so its size is roughly a lower limit. Stiff vibrations are the harmonic ones above 1300 cm⁻¹, of the atoms around the reacting bonds alone. A slab's gap and edges are those of the whole thin slab at its k-points, surface states and underside included, so they aren't the material's own. Where a molecule has no bound empty level, its LUMO is a state of its box. The dipole is the whole cell's, and is positive where its positive end is on top. Bader's charges are from VASP's smooth valence density, in basins that critic2 found, and in tests lay up to 0.23 e from those of our DFT code (about 6% of Si's, and 10% of H's). Bader's charges are left out where their basins were doubtful, and on a slab with covalent bonds between like atoms, where their signs can mislead. Hirshfeld's are on another scale, and are usually several times smaller. ", "in_order": [{"state": "the surface before the step", "is": "a minimum", "lengths_Å": {"N163–H164": 1.01}, "stiff_vibrations_per_cm": [1576, 3513, 3599], "bonded_neighbours_Å": {"N163": "H165 1.01, H164 1.01, Si159 1.72", "H164": "N163 1.01"}, "bader_charges_e": {"N163": -1.67, "H164": 0.45}, "hirshfeld_charges_e": {"N163": -0.32, "H164": 0.1}, "gap_eV": {"r²SCAN+rVV10": 3.65, "HSE06-D3(BJ)": 4.11}, "band_edges_from_the_vacuum_eV": {"r²SCAN+rVV10": {"highest_filled": -4.33, "lowest_empty": -0.68}, "HSE06-D3(BJ)": {"highest_filled": -4.95, "lowest_empty": -0.84}}, "dipole_e_Å": 0.68}, {"state": "the arriving gas", "is": "a molecule of Si₂Cl₆", "lengths_Å": {"Si169–Cl174": 2.03}, "bonded_neighbours_Å": {"Si169": "Cl176 2.03, Cl174 2.03, Cl175 2.03, Si171 2.33", "Cl174": "Si169 2.03"}, "hirshfeld_charges_e": {"Si169": 0.26, "Cl174": -0.09}, "homo_lumo_gap_eV": {"r²SCAN+rVV10": 6.09, "HSE06-D3(BJ)": 6.83}}, {"state": "the path's start", "is": "a minimum", "energy_eV": -1.03, "lengths_Å": {"Si169–N163": 1.84, "N163–H164": 1.03, "Si169–Cl174": 2.26, "H164–Cl174": 2.48}, "stiff_vibrations_per_cm": [1573, 2742, 3370], "bonded_neighbours_Å": {"N163": "H164 1.03, H165 1.06, Si169 1.84, Si159 1.86", "H164": "N163 1.03", "Si169": "N163 1.84, Cl175 2.06, Cl176 2.26, Cl174 2.26, Si171 2.35", "Cl174": "Si169 2.26"}, "bader_charges_e": {"N163": -1.81, "H164": 0.48, "Si169": 2.34, "Cl174": -0.75, "sum over the atoms from the gas": -0.1}, "hirshfeld_charges_e": {"N163": -0.2, "H164": 0.12, "Si169": 0.28, "Cl174": -0.2}, "gap_eV": {"r²SCAN+rVV10": 3.44, "HSE06-D3(BJ)": 4.29}, "dipole_e_Å": -0.38}, {"state": "the saddle", "is": "a saddle", "energy_eV": -0.67, "lengths_Å": {"Si169–N163": 1.73, "N163–H164": 1.45, "Si169–Cl174": 3.67, "H164–Cl174": 1.46}, "angles_deg": {"H164–N163–Si169": 104, "Cl174–Si169–N163": 51}, "imaginary_wavenumber_per_cm": 227, "stiff_vibrations_per_cm": [3066], "bonded_neighbours_Å": {"N163": "H165 1.04, Si169 1.73, Si159 1.81", "H164": "Cl174 1.46", "Si169": "N163 1.73, Cl175 2.03, Cl176 2.07, Si171 2.36", "Cl174": "H164 1.46"}, "bader_charges_e": {"N163": -1.92, "H164": 0.43, "Si169": 2.29, "Cl174": -0.59}, "hirshfeld_charges_e": {"N163": -0.27, "H164": 0.06, "Si169": 0.32, "Cl174": -0.22}, "gap_eV": {"r²SCAN+rVV10": 3.34, "HSE06-D3(BJ)": 4.21}, "dipole_e_Å": -0.02}, {"state": "the path's end", "is": "a minimum", "energy_eV": -0.76, "lengths_Å": {"Si169–N163": 1.71, "N163–H164": 1.76, "Si169–Cl174": 3.93, "H164–Cl174": 1.35}, "stiff_vibrations_per_cm": [2021, 3223], "bonded_neighbours_Å": {"N163": "H165 1.03, Si169 1.71, Si159 1.79", "H164": "Cl174 1.35", "Si169": "N163 1.71, Cl175 2.03, Cl176 2.08, Si171 2.36", "Cl174": "H164 1.35"}, "bader_charges_e": {"N163": -1.96, "H164": 0.4, "Si169": 2.39, "Cl174": -0.48}, "hirshfeld_charges_e": {"N163": -0.3, "H164": 0.06, "Si169": 0.31, "Cl174": -0.14}, "gap_eV": {"r²SCAN+rVV10": 3.37, "HSE06-D3(BJ)": 4.23}, "dipole_e_Å": 0.0}, {"state": "the surface after the step", "is": "a minimum", "lengths_Å": {"Si169–N163": 1.68}, "stiff_vibrations_per_cm": [3271], "bonded_neighbours_Å": {"N163": "H165 1.03, Si169 1.68, Si159 1.75", "Si169": "N163 1.68, Cl175 2.04, Cl176 2.09, Si171 2.35"}, "bader_charges_e": {"N163": -2.02, "Si169": 2.45}, "hirshfeld_charges_e": {"N163": -0.34, "Si169": 0.31}, "gap_eV": {"r²SCAN+rVV10": 3.42, "HSE06-D3(BJ)": 4.25}, "band_edges_from_the_vacuum_eV": {"r²SCAN+rVV10": {"highest_filled": -5.04, "lowest_empty": -1.62}, "HSE06-D3(BJ)": {"highest_filled": -5.66, "lowest_empty": -1.41}}, "dipole_e_Å": 0.1}, {"state": "the leaving gas", "is": "a molecule of HCl", "lengths_Å": {"H164–Cl174": 1.28}, "stiff_vibrations_per_cm": [2970], "bonded_neighbours_Å": {"H164": "Cl174 1.28", "Cl174": "H164 1.28"}, "bader_charges_e": {"H164": 0.29, "Cl174": -0.29}, "hirshfeld_charges_e": {"H164": 0.11, "Cl174": -0.11}, "homo_lumo_gap_eV": {"r²SCAN+rVV10": 7.8, "HSE06-D3(BJ)": 8.3}}]}, "structures": {"about": "Positions in Å of the reacting groups and the atoms that hold them, with the vacuum along +z. The slab is periodic in its plane, so two bonded atoms may be printed a cell apart. The minima and saddles are r²SCAN+rVV10's.", "the path's start": "Si159 1.86 9.39 16.06; N163 3.38 10.39 16.43; H164 4.15 9.70 16.46; H165 3.65 11.05 15.64; Si169 3.55 11.37 17.97; Cl170 7.04 11.38 17.12; Si171 5.61 12.51 18.08; Cl172 5.71 14.34 17.15; Cl173 6.17 12.80 20.01; Cl174 4.66 9.63 18.89; Cl175 2.08 11.24 19.41; Cl176 2.49 13.11 17.00", "the saddle": "Si159 1.83 9.30 16.08; N163 3.29 10.27 16.52; H164 4.28 9.28 16.92; H165 3.72 10.75 15.70; Si169 3.32 11.42 17.81; Cl170 6.88 11.56 17.03; Si171 5.51 11.99 18.48; Cl172 5.58 14.00 18.81; Cl173 6.02 11.03 20.19; Cl174 5.22 8.30 17.45; Cl175 2.33 10.69 19.43; Cl176 2.40 13.18 17.25", "the path's end": "Si159 1.85 9.32 16.09; N163 3.33 10.25 16.48; H164 4.45 8.99 16.96; H165 3.76 10.65 15.63; Si169 3.46 11.47 17.66; Cl170 7.05 11.11 17.13; Si171 5.63 12.36 17.89; Cl172 5.82 14.17 16.95; Cl173 6.02 12.65 19.87; Cl174 5.22 7.97 17.41; Cl175 2.86 10.72 19.46; Cl176 2.29 13.15 17.29"}, "run_times": ["search for the lowest product with the learned potential PET-MAD and D3(BJ), 5 runs (164 to 176 atoms): 487 to 662 s each on 16 vCPUs (AMD EPYC, Intel Xeon).", "first guesses at the step's saddles with the learned potential PET-MAD and D3(BJ), 5 runs (164 to 176 atoms): 473 to 1,224 s each on 16 vCPUs (AMD EPYC, Intel Xeon).", "relaxations with a learned potential, and not DFT, 6 runs (162 to 176 atoms): 24 to 60 s each on one shared H100.", "checks of the proposed structures with the learned potential PET-MAD and D3(BJ), 6 runs (164 to 176 atoms): 46 to 2,284 s each on 8 vCPUs (AMD EPYC, Intel Xeon).", "search for the step's paths with the learned potential PET-MAD and D3(BJ) (176 atoms): 10,896 s on 16 vCPUs (AMD EPYC).", "searches for saddles and their ends with a learned potential, and not DFT, 3 runs (176 atoms): 36 to 496 s each on one shared H100.", "single points of a molecule or a capped cluster in HSE06-D3(BJ), ωB97M-V, r²SCAN+rVV10, in a triple-zeta basis, in PySCF, 4 runs (2 to 13 atoms): 11 to 117 s each on 8 vCPUs (AMD EPYC).", "CCSD(T) of a molecule or a capped cluster in a triple-zeta basis, with MP2 in a quadruple-zeta one, in PySCF, 2 runs (2 to 7 atoms): 7 to 16 s each on 8 vCPUs (AMD EPYC).", "CCSD(T) of a molecule or a capped cluster in a triple-zeta basis, with MP2 in a quadruple-zeta one, in PySCF, 5 runs (8 to 15 atoms): 249 to 1,596 s each on 16 vCPUs (AMD EPYC, Intel Xeon).", "single points of a molecule or a capped cluster in HSE06-D3(BJ), ωB97M-V, r²SCAN+rVV10, in a triple-zeta basis, in PySCF, 3 runs (15 atoms): 121 to 153 s each on 16 vCPUs (AMD EPYC)."]}